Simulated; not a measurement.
{"formula": "C4H2CsN3O4", "space_group": "P2_1/c", "property": "band gap under pressure", "method": {"name": "r²SCAN+rVV10, from cells of slightly less and more volume with the shape and atoms relaxed, at 0 K", "program": "dft", "known_error": "In our tests of r²SCAN on nine mostly stiff crystals without moments, the gap's dE/d ln V was on average 1.0 eV from the measured one and its dE/dP 7 meV per GPa, though a soft crystal's error per GPa can be many times that."}, "notes": ["The remaining notes are on the crystal's structure and ground state.", "The gap in r²SCAN+rVV10 is typically 20 to 30% too narrow, by our tests."], "caution": "Some of these results are doubtful; see the notes after them.", "structure": {"cell": {"a": 8.263, "b": 10.461, "c": 7.874, "beta": 95.53}, "sites": [["Cs", "4e", 0.1551, 0.1503, 0.3985], ["C", "4e", 0.1898, 0.505, 0.4324], ["C", "4e", 0.2362, 0.6374, 0.4802], ["C", "4e", 0.3595, 0.6843, 0.5966], ["C", "4e", 0.4863, 0.6251, 0.72], ["O", "4e", 0.0867, 0.0199, 0.8155], ["O", "4e", 0.2653, 0.0859, 0.0243], ["O", "4e", 0.4165, 0.1971, 0.699], ["O", "4e", 0.481, 0.5029, 0.7319], ["N", "4e", 0.1538, 0.7383, 0.4063], ["N", "4e", 0.2187, 0.6563, 0.9708], ["N", "4e", 0.3424, 0.6884, 0.0842], ["H", "4e", 0.4088, 0.6175, 0.1515], ["H", "4e", 0.3579, 0.0507, 0.112]], "relaxed_in": "r²SCAN+rVV10", "starting_structure": "a measured one from the Crystallography Open Database"}, "values": {"gap_slope_with_pressure_meV_per_GPa": -36.2, "gap_slope_with_log_volume_eV": 0.7, "least_direct_gap_slope_with_log_volume_eV": 0.46, "hydrostatic_bulk_modulus_GPa": 19.3}, "ground_state": {"method": "r²SCAN+rVV10", "program": "dft", "energy_above_hull_meV_per_atom": 174, "band_gap_eV": 3.7, "magnetic_order": "none"}, "notes_on_the_results": {"notes": ["With 2% less and more volume (steps of 0.02 in ln V), and the shape and atoms relaxed, the pressure changes by +0.42 and −0.35 GPa, which is a bulk modulus of 19.3 GPa. Each 1% of volume changes a by −0.07%, b by 0.11% and c by 0.99%, and the angles too.", "The r²SCAN+rVV10 gap changes by −13 meV when squeezed and by +15 meV when stretched, so dE/d ln V is 0.70 eV and dE/dP is −36.2 meV per GPa.", "The least direct gap changes by −9 meV when squeezed and by +9 meV when stretched, so its dE/d ln V is 0.46 eV and its dE/dP is −23.9 meV per GPa.", "A slope of under 1 eV in the volume is within the method's error, so even its sign is unsure.", "The remaining notes are on the crystal's structure and ground state.", "Its volume ends 6% smaller than in the measured structure from which it began."]}, "run_times": {"this_property": ["r²SCAN+rVV10 relaxation in a fixed cell, 9 runs (56 atoms, 60 k-points): from 53 s (7 steps) to 3.4 min (9 steps) on 16 vCPUs, summing to 17 min.", "r²SCAN+rVV10 single point with band energies, 3 runs (56 atoms, 16 k-points, bands at 53 k-points): 31 to 44 s each on 16 vCPUs (Intel Xeon), summing to 1.8 min.", "Together these used 5.0 vCPU-hours."]}}